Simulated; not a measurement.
{"formula": "Ca8GaSn2", "space_group": "C2/m", "property": "Bader charges", "method": {"name": "r²SCAN, with Bader's analysis of the density", "program": "our DFT code", "known_error": "In our tests on over 100 crystals, our DFT code's and VASP's mean charges of an element differed by 0.01 e in the median, and by about 0.3 e at most, in perchlorates, where our DFT code's match a calculation with all the electrons."}, "notes": ["Sites are numbered by element in the order of the structure's list, and are given only where an element's atoms differ by 0.05 e or more.", "A Bader charge is not an oxidation state: in a salt it's usually smaller, and in an alloy it also counts how the atoms share the space.", "Our own script averages the atoms' charges, and gives any maximum of the density on a bond between two like atoms of a non-metal or metalloid to those atoms.", "The values leave out spin–orbit coupling."], "caution": "Some of these results are doubtful; see the notes after them.", "structure": {"cell": {"a": 19.304, "b": 5.31, "c": 7.276, "beta": 107.23}, "sites": [["Ca", "4i", 0.094, 0, 0.4352], ["Ca", "4i", 0.1547, 0, 0.9535], ["Ca", "4i", 0.292, 0, 0.7043], ["Ca", "4i", 0.4746, 0, 0.2096], ["Ga", "2a", 0, 0, 0], ["Sn", "4i", 0.3144, 0, 0.2873]], "relaxed_in": "r²SCAN", "starting_structure": "a calculated one from the Alexandria database"}, "values": {"mean_charges_e": null}, "ground_state": {"method": "r²SCAN", "program": "our DFT code", "energy_above_hull_meV_per_atom": 52, "magnetic_order": "ferromagnetic"}, "notes_on_the_results": {"notes": ["A run for this analysis departs from the ground state's: a moment differs by 1.74 μB. So one of the two isn't converged, or they are in different states. For that reason its figures, which follow, don't count as the crystal's values.", "Bader charges, in e, as each element's mean: Ca +1.14, Ga −3.51 and Sn −2.81.", "Where an element's atoms differ, their charges by site are: Ca1 +1.01, Ca2 +1.23, Ca3 +1.19 and Ca4 +1.13.", "The atoms' regions have mean volumes, in Å³, of: Ca 19.9, Ga 69.3 and Sn 63.7.", "The remaining notes are on the crystal's structure and ground state.", "DFT often gives a metal weak moments that the real one lacks, so this one's may not be real."]}, "run_times": {"this_property": ["Our DFT code, r²SCAN single point with Bader charges (11 atoms, 240 k-points, spin-polarised): 87 s on 16 vCPUs (AMD EPYC)."]}}